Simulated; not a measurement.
{"formula": "Ba2TeO5", "space_group": "C2", "property": "band gap", "method": {"name": "HSE06, without phonons or spin–orbit coupling, but for the values that name the coupling", "program": "dft", "known_error": "In our tests on crystals other than halides to which it gave 4 to 6 eV, HSE06 missed 14 measured band gaps by 0.4 eV on average, nearly always too narrow, and 28 edges of absorption by as much, either way."}, "notes": ["HSE06's band edges were sought on its k-mesh, at points where the ground state's bands lie at or near their edges, and where its own levels pointed to a narrower gap. So a place that symmetry doesn't fix is usually taken from those bands, and is only rough.", "The change that spin–orbit coupling makes to the gap is from HSE06 made self-consistent with it.", "Coordinates of k are in the reciprocal axes of the conventional cell."], "caution": "The crystal's structure or ground state is in some doubt; see the notes after the results.", "values": {"band_gap_eV": 4.11, "gap_type": "indirect", "valence_top_at": "near k = (0.59, 0.03, −0.55)", "conduction_bottom_at": "Γ", "least_direct_gap_eV": 4.61, "least_direct_gap_at": "near k = (0.09, 0, −0.08)", "band_gap_with_spin_orbit_eV": 4.1, "least_direct_gap_with_spin_orbit_eV": 4.61}, "structure": {"cell": {"a": 11.067, "b": 5.206, "c": 6.698, "beta": 122.28}, "sites": [["Ba", "4c", 0.2209, 0, 0.7391], ["Te", "2a", 0, 0.9785, 0], ["O", "2a", 0, 0.6226, 0], ["O", "4c", 0.0337, 0.1015, 0.2889], ["O", "4c", 0.202, 0.0001, 0.1255]], "relaxed_in": "r²SCAN", "starting_structure": "a calculated one from the Alexandria database"}, "ground_state": {"method": "r²SCAN", "program": "dft", "energy_above_hull_meV_per_atom": 101, "band_gap_eV": 2.99, "band_gap_with_spin_orbit_eV": 2.98, "magnetic_order": "none"}, "notes_on_the_results": {"notes": ["The remaining notes are on the crystal's structure and ground state.", "Another structure of this formula, one from OQMD in space group C2/c, lies 63 meV per atom below the crystal."]}, "run_times": {"this_property": ["HSE06 single point with band energies, 2 runs (8 atoms): 12 s (30 k-points, bands at 2 k-points) and 17 s (60 k-points, bands at 6 k-points) on 16 vCPUs (AMD EPYC).", "HSE06+SOC single point with band energies (8 atoms, 30 k-points, bands at 2 k-points): 64 s on 16 vCPUs (AMD EPYC).", "Together these used 25 vCPU-minutes."]}}